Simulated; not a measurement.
{"film": "amorphous Ga₂O₃", "defect": "an oxygen vacancy", "method": "Plane-wave PAW DFT in VASP 6.6.1, with the potentials In_d, Ga_d_GW, Zn, O and H, at 450 eV, in a periodic amorphous cell of about 72 metal atoms, made self-consistent at the one k-point (¼, ¼, ¼). Each run begins with a rough one in PBEsol, which in a charged cell gives a BRMIX warning, as it starts from neutral atoms. Every run is a single point at a structure that r²SCAN relaxed in our DFT code, in a cell that a learned potential had quenched. A defect's structure is a minimum from a search about one site. It needn't be the lowest there, nor its charge the stable one. The cell has one defect for about 100 O, and a uniform background cancels any charge. Its O are matched to the perfect film's by the least movement, which also names any vacant site, and a distance from the defect is from the nearest of that site and its H. r²SCAN and LAK are meta-GGAs, and HSE06 is a screened hybrid. A quadrupole coupling, as NMR sees it, is C_Q = eQV_zz/h, where V_zz is the largest principal value in size of the electric field gradient at the nucleus, with the atoms at rest and no spin. η is that tensor's asymmetry, from 0 to 1, and near 1 the sign of C_Q means little. Q is 2.85783 for ²H, −25.58 for ¹⁷O, 772 for ¹¹⁵In, 107 for ⁷¹Ga and 122 for ⁶⁷Zn, in mb (Pyykkö, Mol. Phys. 116, 1328, 2018), the last good to 8%. The cores are frozen, so their polarisation is left out. The atoms described are any H, any hydroxyl's O, the nearest metal to any H on metal and, where electrons are trapped, the nearby metal or pair of metals whose spheres gain most s electrons in r²SCAN. Beside an H, those must also match the metals that hold the electrons in our DFT code. If that leaves no O or no metal, the most changed one is added, which is that within 4 Å whose 1s level the defect moves most, up or down. In, Ga and Zn count as bonded to O within 2.65, 2.35 and 2.5 Å, and to H within 2.45, 2.2 and 2.25, and H to O within 1.3.", "film's_making": "The film is modelled by 8 cubic, periodic and stoichiometric cells of 180 atoms, with no surface and no hydrogen of their own. A learned potential cooled each from a melt, at 10 K/ps from 1,900 to 700 K, at no pressure. r²SCAN relaxed the cells to zero pressure, though a cube keeps a shear stress of about 1 GPa, and aged them: it put a vacancy (neutral, and +2) or a proton at each O, or a hydride beside each metal atom, relaxed, undid that and relaxed again, and kept any form that was over 0.04 eV lower with no O–O or metal–metal bond. A wider search can still find lower ones. A sputtered or ALD film isn't made so, and its structure may differ.", "known_errors": "Against PySCF's r²SCAN with all electrons in 11 small molecules, the gradients at In, Ga and Zn were on average 10 to 12% too small with the usual potentials, and 2 to 4% with semicore ones, which free the next s and p shells. With either they were about 4% too small at O, and 3% too large at H. In four cells of amorphous InGaZnO₄, semicore potentials raised In's by 10%, Ga's by 9% and Zn's by 4%. No value here is corrected for that. In five defects' cells with the usual potentials, a cutoff of 600 eV or four k-points moved an element's in r²SCAN by under 1% on average. No larger cell was tried, and no second code has repeated a film.", "lab_check": "Against seven measured couplings of Zn, Ga and O in crystalline oxides and hydroxides, r²SCAN's median miss was 20%, which misses our bar of 15%, LAK's 20% and HSE06's 18%. r²SCAN's were 20 to 26% too small at three Ga, 43% at the one Zn, and up to 17% too large at three O. With semicore potentials, which we tried afterwards, its median miss was 18%. We found none at In or H, or in a film.", "series": "Quadrupole couplings: oxygen vacancies in amorphous Ga₂O₃", "cell": {"name": "cell 5, site 116", "atoms_with_no_defect": "Ga72 O108", "side_Å": 12.87, "film's_density_g/cm³": 5.26}, "charge": "+2", "metals_about_the_vacant_site_in_the_perfect_film": "Ga3", "atoms_within_4_Å_of_the_defect_or_described_below,_by_their_numbers_in_this_cell,_xyz_in_Å": "the vacant site: 0.00 0.00 0.00; Ga 35: 1.35 -1.20 0.70; O 133: 0.02 -1.89 -0.42; Ga 12: -0.81 -0.85 -1.70; O 136: -1.44 1.71 0.77; Ga 66: -0.29 1.04 2.12; O 139: 0.96 -0.26 2.22; O 177: 2.55 -0.44 -0.40; O 156: -0.28 0.66 -2.58; O 131: -2.53 -1.32 1.03; O 149: 0.62 3.07 -0.94; O 174: 0.69 2.61 1.92; O 165: -2.67 -0.93 -1.75; Ga 24: -0.43 3.40 0.58; Ga 45: -0.14 2.45 -2.47; O 104: -0.33 -1.67 -3.28; O 154: -1.63 0.56 3.29; O 96: 1.82 -2.84 1.62; Ga 69: -1.90 -3.17 1.25; Ga 3: 0.78 -3.78 -0.72; Ga 44: -3.06 -0.37 2.52; O 86: -0.95 -2.66 2.82", "about_this_form": ["A wider search in r²SCAN has since found a lower form at this site and charge."], "nuclei": [{"nucleus": "¹⁷O of atom 139", "is": "the most changed O within 4 Å", "neighbours_(and_how_many_O_each_metal_has)": "Ga at 1.82 Å (4 O), Ga at 1.83 Å (4 O), Ga at 2.18 Å (5 O)", "from_the_defect_Å": 2.43, "in_the_perfect_film": "Ga at 1.91 Å (5 O), Ga at 1.93 Å (5 O), Ga at 1.94 Å (5 O)", "moved_from_there_Å": 0.23, "in_the_perfect_film_in_r²SCAN": {"C_Q_MHz": 5.76, "η": 0.33}, "C_Q_MHz": {"r²SCAN": 6.85, "LAK": 6.51, "HSE06": 6.96}, "η": {"r²SCAN": 0.07, "LAK": 0.08, "HSE06": 0.06}}, {"nucleus": "⁷¹Ga of atom 35", "is": "the most changed metal within 4 Å", "neighbours": "O at 1.79, 1.83, 1.86 and 1.94 Å; nearest metal Ga at 2.89 Å", "from_the_defect_Å": 1.94, "in_the_perfect_film": "O at 1.83, 1.91, 1.94, 1.97 and 2.01 Å; nearest metal Ga at 2.83 Å", "moved_from_there_Å": 0.26, "in_the_perfect_film_in_r²SCAN": {"C_Q_MHz": -8.4, "η": 0.58}, "C_Q_MHz": {"r²SCAN": 24.6, "LAK": 24.6, "HSE06": 25.5}, "η": {"r²SCAN": 0.52, "LAK": 0.52, "HSE06": 0.54}}], "other_atoms_within_4_Å": {"columns": "the atom (and its neighbours), its distance from the defect in Å, C_Q in MHz in the perfect film in r²SCAN, the same here in r²SCAN, LAK and HSE06, and η here in r²SCAN", "rows": ["O 133 (Ga3) 1.94 2.68 5.79 5.53 5.93 0.57", "Ga 12 (4 O) 2.07 -24.8 -13.6 -13.7 -14.3 0.97", "O 136 (Ga3) 2.36 -4.82 -4.04 -3.82 -4.19 0.72", "Ga 66 (4 O, was 5 O) 2.38 6.2 34.1 33.9 35.0 0.11", "O 177 (Ga2) 2.62 5.75 5.73 5.39 5.91 0.56", "O 156 (Ga3) 2.68 4.83 5.97 5.53 6.15 0.59", "O 131 (Ga3) 3.04 4.59 4.47 4.17 4.63 0.67", "O 149 (Ga3) 3.27 4.09 3.78 3.47 3.93 0.59", "O 174 (Ga3) 3.32 5.43 5.29 4.90 5.47 0.49", "O 165 (Ga3) 3.33 5.60 5.64 5.21 5.86 0.29", "Ga 24 (5 O) 3.48 20.8 15.8 15.8 16.2 0.33", "Ga 45 (4 O) 3.48 -22.3 -13.2 -13.2 -13.5 0.40", "O 104 (Ga3) 3.70 6.15 5.69 5.32 5.87 0.47", "O 154 (Ga3) 3.71 6.19 5.61 5.28 5.77 0.05", "O 96 (Ga3) 3.75 6.05 5.39 5.13 5.55 0.32", "Ga 69 (5 O, was 6 O) 3.90 8.5 14.5 14.5 14.8 0.70", "Ga 3 (5 O, was 4 O) 3.93 27.6 8.2 8.3 8.4 0.54", "Ga 44 (4 O) 3.98 11.1 13.3 13.3 13.7 0.60", "O 86 (Ga3) 3.99 5.34 4.76 4.48 4.89 0.56"]}, "run_times": ["r²SCAN ground state, with core levels and field gradients, in VASP, 2 runs (179 to 180 atoms): 489 to 764 s each on 16 vCPUs (AMD EPYC, Intel Xeon).", "LAK ground state, with core levels and field gradients, in VASP (179 atoms): 644 s on 16 vCPUs (Intel Xeon).", "HSE06 ground state, with core levels and field gradients, in VASP (179 atoms): 3,309 s on 16 vCPUs (Intel Xeon)."]}